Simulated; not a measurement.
{"formula": "Ba2AgZn4Ga3", "space_group": "P-4m2", "property": "vacancy", "of": {"defect": "Zn vacancy", "site": ["Zn", "2g", 0, 0.5, 0.8751], "charge": 0}, "method": {"name": "r²SCAN supercell, relaxed in a fixed cell", "program": "dft", "known_error": "In 25 pure metals the vacancy's energy was 0.3 eV from the measured one on average and up to 1.1 eV off; no alloy or metallic compound was checked, and of magnetic compounds only two oxides, whose O vacancies were 0.3 and 0.9 eV too high."}, "notes": ["It is in a supercell of 50 atoms that repeats every 10.2 Å.", "In the compound the chemical potential of Zn is at most its element's, and wherever it is lower, the vacancy costs less by as much.", "An element's sites are numbered in the order in which the structure lists them."], "structure": {"cell": {"a": 4.582, "c": 10.577}, "sites": [["Ba", "2g", 0, 0.5, 0.2527], ["Ag", "1a", 0, 0, 0], ["Zn", "1c", 0.5, 0.5, 0.5], ["Zn", "1d", 0, 0, 0.5], ["Zn", "2g", 0, 0.5, 0.8751], ["Ga", "1b", 0.5, 0.5, 0], ["Ga", "2g", 0, 0.5, 0.6257]], "relaxed_in": "r²SCAN", "starting_structure": "a calculated one from the Alexandria database"}, "values": {"formation_energy_with_its_atom_put_in_its_element_eV": 0.82, "the_same_with_no_atom_moved_eV": 1.15, "element_as": "hcp Zn (space group P6_3/mmc)", "change_of_net_moment_muB": 0.0}, "ground_state": {"method": "r²SCAN", "program": "dft", "energy_above_hull_meV_per_atom": 41, "magnetic_order": "none"}, "notes_on_the_results": {"notes": ["Of the sites that DFT relaxed, the cheapest is Zn3.", "Relaxing moves the nearest atoms: 3 Ga by up to 0.28 Å outwards; 2 Ag by 0.59 Å inwards. The distances that shorten by 0.4 Å or more, to under 3.6 Å, are 4 Ag–Ga from 3.24 to 2.80 Å and 1 Ag–Ag from 4.58 to 3.29 Å.", "A learned potential (PET-OMat) gave DFT its first guesses, and found no other low minimum by pushing the atoms around this vacancy. From the undistorted crystal, DFT reached the same energy. Also relaxed: Zn1, 0.02 eV higher (its largest move is Ga's 0.21 Å); Zn2, 0.14 eV higher (its largest move is Ga's 0.22 Å)."]}, "run_times": {"this_property": ["The learned potential PET-OMat, relaxations of a supercell with a vacancy (49 atoms, 3 defect positions): 42 s on 16 vCPUs (AMD EPYC).", "r²SCAN relaxation in a fixed cell, 5 runs (18 k-points): from 49 s (49 atoms, 4 steps) to 81 s (49 atoms, 7 steps) on 16 vCPUs (AMD EPYC), summing to 5.2 min.", "r²SCAN single point, 14 runs (49 atoms): from 26 s (18 k-points) to 9.0 min (144 k-points) on 16 vCPUs, summing to 29 min.", "r²SCAN single point, 2 runs (10 atoms): 22 s (90 k-points) and 2.3 min (720 k-points) on 4 vCPUs (AMD EPYC).", "Together these used 9.4 vCPU-hours.", "Its runs, timed or not, include those on the perfect crystal, but not any shared ones behind its element's energy."]}}